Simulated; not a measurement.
{"formula": "WPt8", "space_group": "I4/mmm", "property": "orbital make-up of the electronic states", "method": {"name": "r²SCAN, with Löwdin's projections of the states", "program": "our DFT code", "known_error": "In our tests on 61 crystals, our DFT code and VASP agreed within 0.05 eV on a centre and 1 point on a share nine times in ten, but another choice of orbitals often changes a share by 10 to 60% of itself, and typically moves a centre by 0.1 eV, or by 0.3 for an early metal's d and 0.7 for a metal's p."}, "notes": ["Our DFT code projects the states on free atoms' orbitals, made orthogonal by Löwdin's method, and our own script averages over energy, so counts and shares are approximate.", "A shell's centre is the mean energy of the middle 80% of its filled states, over all its element's atoms, and its marks are the means around their 10% and 90% points. Its count includes its share of the bonds, so a formally empty shell has one too.", "Energies are from the Fermi level, and states are counted down to −12 eV, or −17 for W 5d. A shell may have gaps between its marks, so its centre is a mean and needn't be a level. Weight in a distant band can pull a mark far out, and the centre too.", "Densities of states are of both spins, and are converged to about 5%, except beside narrow peaks and in dips. Those at the Fermi level are averaged over about 0.1 eV, so beside a steep edge they take in its tail.", "The rest of the states lies in shells that aren't named, such as most elements' outer s, or in no orbital, as between the atoms. Most metals' empty p shells aren't projected on, so their neighbours' counts and shares take in part of that weight.", "These states are calculated without spin–orbit coupling, which would split Pt 5d and W 5d."], "values": {"filled_shells": {"W 5d": {"electrons_per_atom": 4.7, "centre_eV": -4.3, "lower_mark_eV": -7.0, "upper_mark_eV": -1.4}, "Pt 5d": {"electrons_per_atom": 8.9, "centre_eV": -3.74, "lower_mark_eV": -6.5, "upper_mark_eV": -1.0}}, "states_at_the_fermi_level_per_eV_per_atom": 0.86, "mean_states_per_eV_per_atom_in_ranges_from_the_fermi_level": {"−1.5 to 0 eV": 0.91, "−0.3 to 0 eV": 0.96, "0 to 0.3 eV": 0.73, "0 to 1.5 eV": 0.76}, "shares_at_the_fermi_level_percent": {"Pt 5d": 85, "W 5d": 7, "the rest": 8}, "states_at_the_fermi_level_per_eV_per_atom_of_its_element": {"W 5d": 0.54, "Pt 5d": 0.82}}, "structure": {"cell": {"a": 8.383, "c": 3.912}, "sites": [["W", "2a", 0, 0, 0], ["Pt", "8h", 0.3392, 0.3392, 0], ["Pt", "8i", 0.3284, 0, 0]], "relaxed_in": "r²SCAN", "starting_structure": "a calculated one, made by putting other elements into a structure from the Materials Project or the Crystallography Open Database and relaxing it with the learned potential PET-OMat"}, "ground_state": {"method": "r²SCAN", "program": "our DFT code", "energy_above_hull_meV_per_atom": 0, "magnetic_order": "none"}, "notes_on_the_results": {"notes": ["Within 1.5 eV of the Fermi level the density of states, per eV and atom and averaged over about 0.1 eV, is highest (1.44) at the lower end of that range. Within 1.5 eV of the Fermi level it is lowest (0.41) at +0.45 eV."]}, "run_times": {"this_property": ["Our DFT code, r²SCAN single point with density of states (9 atoms, 10×10×10 k-mesh, 19×19×19 k-mesh for the density of states): 36 s on 16 vCPUs (AMD EPYC)."]}}